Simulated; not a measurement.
{"material": "In on Cd₂SeTe(001)", "family": "semiconductors under one contact", "design": {"semiconductor": "Cd2SeTe", "face": "(001)", "contact": "In"}, "name": "In on Cd₂SeTe(001)", "semiconductor": "Cd2SeTe", "semiconductor_face": "(001)", "contact": "In", "contact_structure": "body-centred tetragonal", "contact_space_group": "I4/mmm", "spin": "none, so any magnetic order is left out", "terminating_element": null, "segregated_element": null, "method": "Periodic cells of alternating semiconductor and contact, each with two interfaces and its own orientation of the contact, which takes the strain. The learned potential PET-MAD chose each cell's endings and arrangement. Our DFT code then relaxed all but the semiconductor's middle in r²SCAN (PAW, 480 eV). A barrier joins r²SCAN's Fermi level to the bulk's HSE06 band edges through the electrostatic potential in that middle, with spin–orbit coupling in the valence edge. It and the interface energy are means of the cell's two interfaces. The interface energy is against the bulk semiconductor and the strained contact, whose strain energy is the learned potential's, at the chemical potentials given, which are in the middle of any range that is left free, and against the pure element for any added atoms. That with no reservoir has each cell at the potentials that favour it least, of those that the two crystals allow with the difference between the two mixed elements held as given. A relaxation has settled once its forces are under 0.12 eV/Å and the next step promises under 0.03 eV, or once they are under 0.35 eV/Å and two steps have gained under 0.03 eV.", "check_against_measurements": {"summary": "The calculated electron barriers were compared with 84 published values, for cleanly laid metals and a few silicides on 16 semiconductors, and their difference between two semiconductors under one contact was 0.42 eV off (root mean square), or 0.38 eV without two partly finished cases. Diamond, SiC, GaN and ZnO were then set aside, as their barriers had been 0.6 to 1.2 eV off in separate checks of changing the contact, and on the other eleven it was 0.30 eV off, against 0.58 eV for predicting none, with barriers that were 0.16 eV too low on average, and nearly 0.4 eV on ZnS, ZnTe and CdTe. The difference between two contacts on one III–V crystal was worse than predicting none, and so was that between two nitrides or other such compounds on Si or Ge. On Ge, counting a later comparison, six of the seven contacts that were calculated under 0.35 eV measure 0.49 to 0.60. The ordered alloys, InAs, GaSb, AlSb, AlP, BP, BAs, BeTe, CdSe, the polar faces of CdS, compound contacts on any of these but Si and Ge, hole barriers, interface energies and the effect of changing the face are unchecked.", "properties": {"electron barrier": {"bar": "missed, with an error in a change of 0.42 eV, against a bar of 0.40 and 1.50 for predicting no change, once two partly finished cases are counted", "least_change_taken_as_resolved": "0.45 eV"}}, "failed": {"a barrier's change between two contacts on one III–V crystal": "an error in a change of 0.22 eV, against a bar of 0.40 and 0.17 for predicting no change", "a barrier's change between two nitrides or other such compounds on Si or Ge": "an error in a change of 0.36 eV, against a bar of 0.40 and 0.26 for predicting no change"}}, "notes": ["every interface is clean and at 0 K; the search lets the outer 3 to 4 Å of each crystal mix, which for a reactive metal can take up most or all of the contact, as that may be only 11 Å thick", "the search is short and can miss the lowest arrangement, and the barriers have no image lowering or band bending", "the k-mesh is shifted to leave out the zone's centre, so states at a band's very edge aren't sampled; a negative barrier means that the Fermi level lies in the band, and its size is rough", "VASP supplied the band edges' small steps from the k-mesh to the true extrema, and the spin–orbit shift", "the two mixed elements' chemical potentials differ as the energies of formation of CdSe and CdTe do, or as nearly as the contact allows", "Cd₂SeTe is an ordered crystal, which stands for the alloy with equal parts", "a parent compound's calculated gap is 0.2 to 0.4 eV too narrow, so this crystal's is probably narrower than the real alloy's"], "caution": "Some of these results are doubtful; see the notes after them.", "electron_barrier_eV": -0.12, "hole_barrier_eV": 1.22, "hse06_band_gap_eV": 1.1, "interface_energy_J_per_m2": 0.1, "interface_energy_with_no_reservoir_J_per_m2": 0.48, "values_are": "means over the cells", "cells_without_a_result": 0, "barrier_standard_error_eV": 0.1, "barrier_standard_error_is": "from the 0.14 eV by which such a contact's cells usually scatter", "chemical_potentials_against_the_elements_eV": {"Cd": -0.55, "Se": -0.95, "Te": -0.55, "In": 0.0}, "cells": [{"contact_face": "(101)", "contact_strains_percent": [6.8, -1.9], "area_angstrom2": 40.5, "formula": "Cd16In22Se10Te10", "electron_barrier_eV": -0.13, "hole_barrier_eV": 1.23, "interface_energy_J_per_m2": 0.09, "k_mesh": [4, 4, 1], "largest_force_eV_per_angstrom": 0.073, "relaxation_settled": true, "thickest_mixed_layer_angstrom": 3.0, "contact_atoms": 22, "contact_atoms_over_3.6_angstrom_from_the_semiconductors": 11, "structure_from_the_learned_potential": {"lattice_angstrom": [[4.5, 4.501, 0.0], [-4.5, 4.501, 0.0], [1.226, 0.67, 44.24]], "species": ["In", "In", "Se", "In", "In", "In", "In", "Te", "Te", "Cd", "Cd", "Se", "Se", "Cd", "Cd", "Te", "Te", "Cd", "Cd", "Se", "Se", "Cd", "Cd", "Te", "Te", "Cd", "Cd", "Se", "Se", "Cd", "Cd", "Te", "Te", "Cd", "Cd", "Se", "Se", "Cd", "Cd", "Te", "Te", "In", "In", "Se", "In", "In", "In", "In", "In", "In", "In", "In", "In", "In", "In", "In", "In", "In"], "cartesian_positions_angstrom": [[0.123, 4.54, -15.96], [2.632, 2.651, -15.804], [-4.407, 4.624, -15.631], [-1.998, 1.993, -15.659], [-2.191, 4.511, -13.825], [2.205, 5.899, -12.768], [2.243, 2.883, -12.771], [-0.045, 2.262, -11.031], [0.02, 6.766, -11.001], [0.043, 0.031, -9.274], [-0.05, 4.506, -9.275], [2.246, 4.499, -7.857], [-2.253, 4.502, -7.79], [-2.25, 6.751, -6.324], [2.25, 6.751, -6.324], [0.0, 6.751, -4.631], [0.0, 2.25, -4.631], [0.0, 0.0, -2.94], [0.0, 4.501, -2.94], [2.25, 4.501, -1.47], [-2.25, 4.501, -1.47], [-2.25, 6.751, 0.0], [2.25, 6.751, 0.0], [0.0, 6.751, 1.693], [0.0, 2.25, 1.693], [0.0, 0.0, 3.384], [0.0, 4.501, 3.384], [2.25, 4.501, 4.854], [-2.25, 4.501, 4.854], [-2.25, 6.751, 6.324], [2.25, 6.751, 6.324], [-0.003, 6.75, 8.033], [0.003, 2.244, 8.033], [-4.5, 4.496, 9.707], [0.016, 4.497, 9.697], [-2.24, 4.469, 11.196], [2.253, 4.532, 11.216], [2.252, 2.247, 12.577], [-2.243, 2.273, 12.726], [-0.059, 6.692, 14.376], [0.07, 2.122, 14.381], [0.212, 4.359, 16.212], [4.318, 4.345, 16.378], [-2.189, 3.901, 17.401], [2.169, 5.576, 17.972], [-1.938, 6.75, 18.28], [-1.885, 4.311, 20.492], [0.391, 6.652, 20.35], [0.441, 2.302, 20.442], [2.871, 4.584, 20.714], [0.498, 4.58, 22.896], [-2.919, 3.395, 23.299], [-1.783, 6.743, 22.875], [-0.532, 1.251, 23.383], [-0.638, 3.385, 25.71], [0.312, 6.529, 25.691], [-2.851, 5.558, 25.821], [2.523, 4.164, 25.572]]}, "structure_relaxed_in_r2scan": {"lattice_angstrom": [[4.5, 4.501, 0.0], [-4.5, 4.501, 0.0], [0.916, 0.309, 43.997]], "species": ["In", "In", "Se", "In", "In", "In", "In", "Te", "Te", "Cd", "Cd", "Se", "Se", "Cd", "Cd", "Te", "Te", "Cd", "Cd", "Se", "Se", "Cd", "Cd", "Te", "Te", "Cd", "Cd", "Se", "Se", "Cd", "Cd", "Te", "Te", "Cd", "Cd", "Se", "Se", "Cd", "Cd", "Te", "Te", "In", "In", "Se", "In", "In", "In", "In", "In", "In", "In", "In", "In", "In", "In", "In", "In", "In"], "cartesian_positions_angstrom": [[0.133, 4.485, -16.081], [2.479, 2.431, -15.917], [-4.482, 4.443, -15.716], [-2.092, 1.92, -15.723], [-2.362, 4.47, -13.739], [2.276, 5.922, -12.718], [2.247, 2.907, -12.807], [0.002, 2.265, -10.97], [0.017, 6.781, -10.998], [0.045, 0.018, -9.251], [-0.036, 4.531, -9.267], [2.252, 4.502, -7.811], [-2.242, 4.504, -7.763], [-2.25, 6.751, -6.324], [2.25, 6.751, -6.324], [0.0, 6.751, -4.631], [0.0, 2.25, -4.631], [0.0, 0.0, -2.94], [0.0, 4.501, -2.94], [2.25, 4.501, -1.47], [-2.25, 4.501, -1.47], [-2.25, 6.751, 0.0], [2.25, 6.751, 0.0], [0.0, 6.751, 1.693], [0.0, 2.25, 1.693], [0.0, 0.0, 3.384], [0.0, 4.501, 3.384], [2.25, 4.501, 4.854], [-2.25, 4.501, 4.854], [-2.25, 6.751, 6.324], [2.25, 6.751, 6.324], [-0.001, 6.747, 8.029], [0.003, 2.248, 8.032], [-4.509, 4.494, 9.728], [0.026, 4.499, 9.731], [-2.242, 4.482, 11.189], [2.26, 4.533, 11.229], [2.247, 2.241, 12.624], [-2.226, 2.293, 12.743], [-0.038, 6.689, 14.383], [0.064, 2.186, 14.432], [0.255, 4.421, 16.32], [4.267, 4.369, 16.401], [-2.229, 3.929, 17.412], [2.214, 5.727, 18.113], [-1.854, 6.847, 18.337], [-1.888, 4.403, 20.422], [0.29, 6.881, 20.545], [0.462, 2.445, 20.391], [2.808, 4.713, 20.816], [0.425, 4.565, 22.763], [-2.723, 3.358, 23.268], [-1.905, 6.671, 22.782], [-0.379, 1.247, 23.312], [-0.503, 3.307, 25.596], [0.336, 6.326, 25.42], [-2.788, 5.423, 25.68], [2.579, 4.019, 25.256]]}}, {"contact_face": "(001)", "contact_strains_percent": [-1.8, -1.9], "area_angstrom2": 40.5, "formula": "Cd14In23Se8Te9", "electron_barrier_eV": -0.11, "hole_barrier_eV": 1.21, "interface_energy_J_per_m2": 0.11, "k_mesh": [4, 4, 1], "largest_force_eV_per_angstrom": 0.065, "relaxation_settled": true, "thickest_mixed_layer_angstrom": 1.4, "contact_atoms": 23, "contact_atoms_over_3.6_angstrom_from_the_semiconductors": 16, "structure_from_the_learned_potential": {"lattice_angstrom": [[4.5, 4.501, 0.0], [-4.5, 4.501, 0.0], [2.192, 2.186, 41.049]], "species": ["In", "In", "In", "In", "In", "In", "In", "Te", "Te", "Cd", "Cd", "Se", "Se", "Cd", "Cd", "Te", "Te", "Cd", "Cd", "Se", "Se", "Cd", "Cd", "Te", "Te", "Cd", "Cd", "Se", "Se", "Cd", "Cd", "Te", "Te", "Cd", "Cd", "Se", "Se", "In", "In", "Te", "In", "In", "In", "In", "In", "In", "In", "In", "In", "In", "In", "In", "In", "In"], "cartesian_positions_angstrom": [[2.241, 2.4, -15.769], [2.247, 6.58, -15.82], [0.036, -0.02, -15.874], [-0.048, 4.491, -15.856], [-2.273, 4.471, -13.699], [2.254, 2.944, -12.779], [2.256, 5.963, -12.826], [0.016, 6.75, -11.018], [-0.014, 2.254, -11.016], [-4.46, 4.503, -9.279], [-0.053, 4.505, -9.275], [2.246, 4.499, -7.854], [-2.257, 4.501, -7.788], [-2.25, 6.751, -6.324], [2.25, 6.751, -6.324], [0.0, 6.751, -4.631], [0.0, 2.25, -4.631], [0.0, 0.0, -2.94], [0.0, 4.501, -2.94], [2.25, 4.501, -1.47], [-2.25, 4.501, -1.47], [-2.25, 6.751, 0.0], [2.25, 6.751, 0.0], [0.0, 6.751, 1.693], [0.0, 2.25, 1.693], [0.0, 0.0, 3.384], [0.0, 4.501, 3.384], [2.25, 4.501, 4.854], [-2.25, 4.501, 4.854], [-2.25, 6.751, 6.324], [2.25, 6.751, 6.324], [-0.002, 6.679, 8.046], [-0.001, 2.296, 8.036], [-4.508, 4.491, 9.592], [-0.008, 4.474, 9.82], [2.33, 4.534, 11.191], [-2.343, 4.533, 11.189], [2.034, 6.834, 12.838], [-2.038, 6.833, 12.85], [-0.006, 2.977, 14.223], [0.006, 6.069, 14.684], [4.461, 4.58, 15.338], [2.285, 4.388, 17.467], [-2.393, 4.394, 17.496], [-0.056, 2.377, 17.603], [-0.056, 6.427, 17.602], [-0.062, 8.816, 20.058], [2.203, 6.601, 19.988], [-2.331, 6.618, 20.001], [-0.068, 4.405, 20.276], [2.159, 4.422, 22.744], [-0.055, 6.737, 22.701], [-0.042, 2.07, 22.603], [-2.26, 4.4, 22.737]]}, "structure_relaxed_in_r2scan": {"lattice_angstrom": [[4.5, 4.501, 0.0], [-4.5, 4.501, 0.0], [2.189, 2.052, 40.897]], "species": ["In", "In", "In", "In", "In", "In", "In", "Te", "Te", "Cd", "Cd", "Se", "Se", "Cd", "Cd", "Te", "Te", "Cd", "Cd", "Se", "Se", "Cd", "Cd", "Te", "Te", "Cd", "Cd", "Se", "Se", "Cd", "Cd", "Te", "Te", "Cd", "Cd", "Se", "Se", "In", "In", "Te", "In", "In", "In", "In", "In", "In", "In", "In", "In", "In", "In", "In", "In", "In"], "cartesian_positions_angstrom": [[2.241, 2.399, -15.899], [2.246, 6.624, -15.803], [0.076, 0.014, -15.974], [-0.092, 4.519, -15.974], [-2.266, 4.469, -13.717], [2.252, 2.921, -12.771], [2.254, 5.935, -12.772], [0.021, 6.748, -10.972], [-0.017, 2.248, -10.97], [-4.457, 4.5, -9.251], [-0.046, 4.501, -9.25], [2.249, 4.498, -7.81], [-2.252, 4.5, -7.755], [-2.25, 6.751, -6.324], [2.25, 6.751, -6.324], [0.0, 6.751, -4.631], [0.0, 2.25, -4.631], [0.0, 0.0, -2.94], [0.0, 4.501, -2.94], [2.25, 4.501, -1.47], [-2.25, 4.501, -1.47], [-2.25, 6.751, 0.0], [2.25, 6.751, 0.0], [0.0, 6.751, 1.693], [0.0, 2.25, 1.693], [0.0, 0.0, 3.384], [0.0, 4.501, 3.384], [2.25, 4.501, 4.854], [-2.25, 4.501, 4.854], [-2.25, 6.751, 6.324], [2.25, 6.751, 6.324], [-0.001, 6.69, 8.029], [-0.0, 2.292, 8.02], [-4.503, 4.496, 9.616], [-0.005, 4.478, 9.821], [2.331, 4.513, 11.194], [-2.339, 4.511, 11.196], [2.035, 6.789, 12.852], [-2.033, 6.792, 12.859], [-0.002, 3.048, 14.212], [0.01, 6.042, 14.749], [4.436, 4.606, 15.42], [2.249, 4.442, 17.533], [-2.384, 4.434, 17.552], [-0.066, 2.384, 17.577], [-0.07, 6.548, 17.673], [-0.063, 8.906, 20.155], [2.209, 6.633, 19.933], [-2.352, 6.648, 19.932], [-0.076, 4.423, 20.047], [2.12, 4.349, 22.657], [-0.069, 6.657, 22.446], [-0.062, 2.067, 22.662], [-2.253, 4.344, 22.653]]}}], "notes_on_the_results": {"notes": ["in cells 1 and 2 the two interfaces together are rich in the semiconductor's anions, as the search could choose among a face's endings and add atoms; a real contact with fewer to draw on could have another barrier", "at electron barriers under 0.14 eV the Fermi level is inside r²SCAN's own conduction band, whose electrons may hold the barrier up", "in 1 of its 2 cells the two crystals have mixed, so the interface isn't abrupt: the barrier there is that of the mixed layer found, and not of the contact's own crystal and face, and the interface energy includes the heat of that reaction, as far as this thin cell and short search let it go", "the search could add or remove atoms at the chemical potentials given, as if from a reservoir, and the interface energy includes what that gained; had the two crystals been their only source, with pure elements left over or the alloy's proportions shifted, the same cells would give 0.48 J/m², or less if those elements reacted in turn", "the learned potential has this contact's own cell up to 4% from r²SCAN's, so its choice of cells, and the strain energy that the interface energy rests on, are less sure", "along (001) this ordered alloy is a stack of pure planes, and the search tried only three of each face's four endings, so which parent compound's layer meets the contact, and a surplus of up to a plane, may come from that limit or from only a slight preference"]}, "run_times": ["structure search with the learned potential PET-MAD, 2 runs (54 to 58 atoms): 309 to 359 s each on 16 vCPUs (AMD EPYC).", "r²SCAN relaxation in our DFT code, 2 runs (54 to 58 atoms): 68 to 112 s each on 16 vCPUs (AMD EPYC).", "r²SCAN single point in our DFT code (58 atoms): 177 s on 16 vCPUs (AMD EPYC).", "r²SCAN single point in our DFT code (54 atoms): 221 s on 16 vCPUs (Intel Xeon)."]}